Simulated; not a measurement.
{"formula": "Ba3PdBi2", "space_group": "Pnma", "property": "refractive index and optical absorption", "method": {"name": "r²SCAN with spin–orbit coupling, by independent particles, with the shift that would give HSE06's gap without the coupling, and without excitons, local fields or phonons", "program": "dft", "known_error": "In our tests it missed 15 measured gaps of compounds of Tl, Pb or Bi by 0.4 eV on average, mostly too low, and eight refractive indices were 4% too high."}, "notes": ["Each transition is smeared by 0.1 eV, which limits how well an onset is placed.", "The onsets share the error of HSE06's gap. In our tests on nine compounds of Pd, Pt or Ir without moments, none an oxide, fluoride or chloride, HSE06 missed the measured gap by 0.3 eV on average, either way.", "The remaining notes are on the crystal's structure and ground state.", "The ground state's band edges weren't searched for again with spin–orbit coupling, so its gap with that may be too wide. The ground state's two gaps alone don't show whether spin–orbit coupling has inverted the bands.", "Without spin–orbit coupling, the gap in r²SCAN+rVV10 of a compound of Pb, Bi or Po can be far wider than the real one, as it is in PbTe and Bi₂Te₃.", "With spin–orbit coupling a gap in r²SCAN+rVV10 is usually too narrow, unless the bands are inverted, so it needn't be nearer the real one than the gap without."], "structure": {"cell": {"a": 13.726, "b": 4.988, "c": 13.078}, "sites": [["Ba", "4c", 0.0543, 0.25, 0.1221], ["Ba", "4c", 0.2281, 0.25, 0.7978], ["Ba", "4c", 0.3854, 0.25, 0.0499], ["Pd", "4c", 0.1208, 0.25, 0.364], ["Bi", "4c", 0.2978, 0.25, 0.4905], ["Bi", "4c", 0.4833, 0.25, 0.8062]], "relaxed_in": "r²SCAN+rVV10", "starting_structure": "a calculated one from the Alexandria database"}, "values": {"refractive_index_at_long_wavelengths": 3.73, "electronic_permittivity": 13.9, "refractive_index_at_589_nm": 3.56, "refractive_index_at_589_nm_by_polarisation": {"along a": 3.46, "along b": 3.69, "along c": 3.53}, "birefringence_at_long_wavelengths": 0.3, "birefringence_at_589_nm": 0.229, "abbe_number": null, "onset_of_direct_absorption_at_1_per_μm_eV": 0.53, "onset_above_band_gap_eV": 0.04, "onset_of_direct_absorption_at_10_per_μm_eV": 1.32, "direct_absorption_at_589_nm_per_μm": 38, "efficiency_of_an_ideal_solar_cell_0.5_μm_thick_by_direct_absorption_percent": 13.6}, "ground_state": {"method": "r²SCAN+rVV10", "program": "dft", "energy_above_hull_meV_per_atom": 4, "magnetic_order": "none"}, "notes_on_the_results": {"notes": ["Every transition is moved up by 0.20 eV, which without the coupling would make the least direct gap 0.64 eV, as in HSE06. The coupling narrows r²SCAN's least direct gap by 0.15 eV, to 0.29 eV, which the shift makes 0.49 eV. It narrows r²SCAN's band gap by 0.13 eV, and the same change turns the 0.61 eV in HSE06 into 0.48 eV.", "Some polarisation reaches 1 per μm at 0.49 eV, and at 0.64 eV all of them do, a spread of 0.15 eV. By axis, it is first reached at 0.64 eV along a, 0.49 eV along b and 0.56 eV along c.", "Up to 7 eV, the mean ε₂, smoothed by 0.1 eV, has a peak of 13 at 2.1 eV.", "Light of 589 nm lies above the direct gap, so the index there is the real part of a complex one, which we haven't tested and which can change fast with the wavelength. The mean index doesn't rise from 656 nm to 486, where it is 3.92 and 3.16, so it has no Abbe number.", "Sunlight (AM1.5G) offers 66.8 mA/cm² above the band gap of 0.48 eV, of which a film 500 nm thick on a mirror, with no reflection at its front, absorbs 65.0. With only the radiative loss of a perfect absorber with that gap, a film's efficiency would be 13.6%.", "Without the coupling, by the same functional and shift, absorption would reach 1 per μm at 0.71 eV, which is 0.10 eV above its band gap of 0.61 eV; the spread between polarisations would be 0.28 eV; at 589 nm the absorption would be 38 per μm and the index 4.00; a film's efficiency would be 18.5%."]}, "run_times": {"this_property": ["r²SCAN single point, 2 runs (24 atoms): 30 s (12 k-points) and 51 s (40 k-points) on 4 vCPUs (Intel Xeon 6975P-C).", "r²SCAN single point with band energies, 2 runs (24 atoms, 32 k-points): 94 s (bands at 7 k-points) and 3.0 min (bands at 62 k-points) on 4 vCPUs (Intel Xeon).", "r²SCAN single point with band energies (24 atoms, 32 k-points, bands at 32 k-points): 29 s on 16 vCPUs (AMD EPYC).", "HSE06 single point with band energies (24 atoms, 8 k-points, bands at 7 k-points): 44 s on 32 vCPUs (Intel Xeon).", "r²SCAN+SOC single point with band energies (24 atoms, 20 k-points, with a search for the band edges over many further k-points): 62 s on 16 vCPUs (Intel Xeon).", "r²SCAN+SOC ground state and band symmetries (24 atoms, 24 k-points): 12 min on 16 vCPUs (Intel Xeon).", "r²SCAN+SOC single point with independent-particle optics (24 atoms, 32 k-points, 256-point k-mesh for the optics, 774 bands): 19 min on 16 vCPUs (Intel Xeon).", "r²SCAN single point with independent-particle optics, 2 runs (24 atoms, 387 bands): 82 s (40 k-points, 20-point k-mesh for the optics, k·p interpolation between the k-points) and 3.1 min (32 k-points, 256-point k-mesh for the optics) on 16 vCPUs (Intel Xeon).", "Together these used 11 vCPU-hours."]}}